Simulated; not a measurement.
{"material": "amorphous Hf₈₉Si₆Ta₅ oxide", "family": "amorphous high-κ oxides", "design": {"base": "Hf", "second": "Si", "second_percent": 6, "third": "Ta", "third_percent": 5, "fourth": null, "fourth_percent": 0, "nitrogen": 0}, "nominal_atomic_percent": {"Hf": 29.42, "O": 66.94, "Si": 1.98, "Ta": 1.65}, "method": "One cell of this glass, which learned potentials quenched from the melt and DFT then relaxed. One cell's values scatter about the glass's. Springs kept the hot anions from pairing. So fast a quench leaves more disorder than a real glass has, and the composition may really crystallise or unmix. VASP then calculated the cells in r²SCAN+rVV10 at one k-point, without spin. A cell counts as relaxed if no force is over 0.15 eV/Å. A learned potential proposes how the ions follow a strain or a field, and directions in which it slides are pinned. That can leave one cell's modulus a fifth too high. The moduli are Voigt's averages, an upper bound. Neighbours are counted within 1.32 times the cation's usual distance to its three nearest anions, and their means are over the cations. The mean bond length averages each kind of bond's median. The formation energy is from the elements' crystals and molecules, whose runs had their own cutoff and k-meshes, with no correction. The electrons' responses are plain r²SCAN's. The spectrum is of independent electrons on a finer mesh, with the empty bands raised by HSE06's shift. Tauc's line is fitted where α is 30,000 to 200,000 per cm, and no gap is given where it ends well below the cells' lowest transitions. The index is at 633 nm, from ε∞ in a finite field, with that spectrum's dispersion.", "check_against_measurements": {"summary": "Against measurements on dense films and bulk glasses of oxides and oxynitrides, this method's mean error, and its root-mean-square error in a change, were: density 1% low and 5% (45 cases); Young's modulus 18% low and 21% (29 cases); index 1% high and 3% (34 cases); dielectric constant κ 3% low and 37% (76 cases); Tauc gap 13% low and 23% (31 cases, and 1 with no value). Over amorphous materials of all sorts, they were 1% high and 2% for 50 bond lengths, and 1% high and 13% for 53 coordination numbers. No formation energy or thermal conductivity was compared.", "properties": {"density": {"bar": "met", "least_change_taken_as_resolved": "12%"}, "Young's modulus": {"bar": "missed, with an error in a change of 21% (23% among films), against a bar of 11% and 64% for predicting no change", "least_change_taken_as_resolved": "26%"}, "refractive index": {"bar": "missed, with an error in a change of 4.1% among films, against a bar of 3.5% and 19% for predicting no change", "least_change_taken_as_resolved": "7%"}, "dielectric constant κ": {"bar": "missed, with an error in a change of 37% (45% among films), against a bar of 15% and 90% for predicting no change", "least_change_taken_as_resolved": "57%"}, "Tauc gap": {"bar": "missed, with an error in a change of 23%, against a bar of 9% and 39% for predicting no change", "least_change_taken_as_resolved": "26%"}, "mean bond length": {"bar": "missed, with an error in a change of 2.7% among films, against a bar of 2% and 22% for predicting no change", "least_change_taken_as_resolved": "4%"}, "mean coordination number": {"bar": "missed, with an error in a change of 13% (15% among films), against a bar of 10% and 69% for predicting no change", "least_change_taken_as_resolved": "17%"}}}, "atoms_in_the_cell": {"Hf": 29, "O": 67, "Si": 2, "Ta": 2}, "density_g_per_cm3": 8.932, "youngs_modulus_gpa": 128.504, "mean_coordination": 6.03, "mean_bond_length_angstrom": 2.072, "formation_energy_ev_per_atom": -3.624, "bulk_modulus_gpa": 120.259, "shear_modulus_gpa": 48.605, "failures": [], "structure_from_the_learned_potential": {"cubic_cell_side_angstrom": 10.746, "positions_angstrom": {"Hf": [[6.477, 10.195, 5.428], [5.264, 9.465, 1.916], [6.622, 2.892, 5.74], [3.518, 8.477, 7.334], [6.695, 7.194, 7.917], [6.785, 7.034, 0.462], [8.669, 9.512, 2.643], [0.881, 2.816, 6.711], [3.354, 5.273, 7.547], [9.721, 7.767, 9.648], [9.338, 5.144, 7.625], [8.853, 1.156, 7.38], [3.357, 0.661, 5.727], [9.024, 4.498, 0.742], [0.905, 4.327, 3.213], [1.341, 10.686, 8.516], [6.58, 3.99, 8.971], [8.778, 7.439, 5.175], [1.49, 5.016, 10.002], [6.589, 4.943, 3.271], [8.899, 1.899, 3.373], [2.872, 7.744, 10.72], [6.415, 1.736, 1.218], [4.783, 6.625, 5.043], [1.359, 6.578, 5.506], [1.254, 2.137, 0.682], [0.281, 7.216, 1.974], [0.428, 10.181, 5.047], [6.431, 10.162, 9.148]], "O": [[10.115, 5.948, 5.98], [5.192, 6.367, 3.145], [9.959, 0.17, 3.594], [7.759, 3.393, 4.107], [4.571, 3.68, 8.133], [8.046, 1.3, 5.403], [2.4, 3.475, 2.105], [8.173, 2.773, 1.466], [10.169, 5.291, 2.234], [7.049, 8.457, 1.896], [3.179, 5.331, 5.576], [9.487, 7.769, 3.144], [9.158, 9.526, 0.629], [5.432, 9.508, 3.842], [10.497, 0.968, 0.298], [4.594, 9.934, 6.359], [8.979, 6.673, 0.4], [0.681, 8.01, 0.085], [1.247, 1.315, 5.481], [0.939, 4.151, 5.14], [10.589, 5.953, 9.109], [3.23, 7.836, 5.296], [0.154, 8.223, 5.33], [2.614, 9.026, 9.17], [6.641, 7.755, 5.922], [4.891, 7.836, 0.539], [5.639, 4.558, 5.11], [8.495, 4.194, 9.541], [0.124, 1.53, 8.215], [7.524, 8.307, 9.649], [7.316, 5.133, 7.317], [2.712, 3.324, 10.33], [3.166, 6.14, 9.487], [2.174, 0.919, 2.081], [5.423, 1.329, 5.425], [8.326, 0.603, 9.49], [2.049, 6.947, 7.367], [0.157, 3.764, 0.143], [1.874, 6.106, 0.924], [4.774, 6.644, 7.198], [5.379, 3.207, 2.425], [6.206, 5.933, 9.527], [3.38, 2.392, 4.52], [5.605, 2.683, 10.309], [3.184, 9.235, 1.623], [2.327, 0.968, 9.98], [10.636, 2.668, 2.673], [1.388, 6.356, 3.472], [8.14, 9.323, 4.624], [8.792, 7.266, 7.738], [9.629, 3.222, 6.881], [7.115, 5.209, 1.293], [7.537, 0.579, 2.591], [7.295, 10.39, 7.35], [4.734, 0.804, 2.133], [0.845, 9.183, 2.621], [5.301, 8.645, 8.499], [6.199, 10.619, 0.386], [2.548, 10.305, 4.152], [4.834, 0.632, 8.89], [10.0, 10.527, 6.555], [7.863, 6.078, 4.181], [1.625, 4.242, 7.994], [2.806, 1.738, 7.494], [7.108, 2.492, 7.658], [10.375, 9.769, 9.186], [2.058, 9.966, 6.785]], "Si": [[9.548, 10.672, 10.325], [2.171, 10.076, 2.583]], "Ta": [[3.738, 2.311, 2.78], [3.817, 2.139, 9.156]]}}, "structure_relaxed_by_dft": {"cubic_cell_side_angstrom": 10.741, "positions_angstrom": {"Hf": [[6.501, 10.373, 5.427], [5.252, 9.459, 1.915], [6.695, 3.052, 5.862], [3.526, 8.506, 7.269], [6.654, 7.167, 7.912], [6.752, 7.014, 0.467], [8.589, 9.513, 2.703], [0.882, 2.849, 6.691], [3.364, 5.272, 7.556], [9.682, 7.738, 9.694], [9.324, 5.108, 7.677], [8.878, 1.157, 7.434], [3.4, 0.73, 5.699], [9.03, 4.487, 0.762], [0.922, 4.332, 3.201], [1.211, 10.62, 8.382], [6.58, 3.931, 9.027], [8.751, 7.363, 5.088], [1.505, 5.027, 10.029], [6.549, 4.897, 3.218], [8.874, 1.902, 3.435], [2.868, 7.778, 10.669], [6.414, 1.719, 1.225], [4.806, 6.599, 5.033], [1.329, 6.531, 5.526], [1.28, 2.1, 0.557], [0.322, 7.253, 2.007], [0.474, 10.159, 5.036], [6.438, 10.148, 9.144]], "O": [[10.051, 5.952, 6.01], [5.213, 6.378, 3.109], [9.914, 0.158, 3.656], [7.697, 3.376, 4.134], [4.625, 3.682, 8.109], [8.071, 1.318, 5.474], [2.354, 3.466, 2.031], [8.167, 2.766, 1.496], [10.226, 5.325, 2.178], [7.016, 8.426, 1.914], [3.178, 5.325, 5.589], [9.486, 7.793, 3.137], [9.142, 9.481, 0.694], [5.492, 9.609, 3.839], [10.467, 0.947, 0.363], [4.646, 9.988, 6.321], [8.904, 6.644, 0.409], [0.676, 8.016, 0.107], [1.247, 1.343, 5.472], [0.935, 4.231, 5.16], [10.601, 5.938, 9.168], [3.256, 7.842, 5.281], [0.161, 8.208, 5.331], [2.553, 9.044, 9.1], [6.703, 7.503, 5.877], [4.879, 7.859, 0.49], [5.63, 4.596, 5.092], [8.514, 4.196, 9.552], [0.128, 1.6, 8.258], [7.476, 8.319, 9.67], [7.294, 4.946, 7.269], [2.742, 3.321, 10.27], [3.159, 6.159, 9.467], [2.158, 0.93, 2.015], [5.447, 1.488, 5.507], [8.316, 0.586, 9.536], [2.057, 6.962, 7.348], [0.171, 3.74, 0.15], [1.912, 6.147, 0.927], [4.76, 6.652, 7.187], [5.37, 3.198, 2.384], [6.226, 5.906, 9.494], [3.369, 2.411, 4.45], [5.581, 2.627, 10.308], [3.171, 9.232, 1.611], [2.268, 0.961, 9.84], [10.572, 2.722, 2.796], [1.404, 6.36, 3.486], [8.097, 9.294, 4.68], [8.738, 7.137, 7.877], [9.61, 3.209, 6.856], [7.076, 5.151, 1.239], [7.495, 0.59, 2.649], [7.345, 10.34, 7.346], [4.711, 0.795, 2.09], [0.847, 9.213, 2.671], [5.301, 8.647, 8.442], [6.205, 10.592, 0.393], [2.576, 10.356, 4.123], [4.813, 0.592, 8.856], [10.171, 10.515, 6.689], [7.934, 5.997, 4.012], [1.604, 4.276, 7.988], [2.839, 1.832, 7.403], [7.147, 2.404, 7.774], [10.32, 9.737, 9.226], [2.104, 9.991, 6.7]], "Si": [[9.526, 10.637, 10.389], [2.177, 10.099, 2.567]], "Ta": [[3.71, 2.315, 2.706], [3.807, 2.114, 9.088]]}}, "run_times": ["melt and quench on the learned potential PET-MAD-S 1.6 (with VASP's single points, to correct its pressure), 6 runs (99 to 100 atoms): 4,457 to 6,649 s each on 4 vCPUs (Intel Xeon).", "r²SCAN+rVV10 relaxation in VASP, 6 runs (99 to 100 atoms): 332 to 2,255 s each on 16 vCPUs (AMD EPYC, Intel Xeon).", "r²SCAN response to a field in VASP, 4 runs (99 to 100 atoms): 917 to 1,686 s each on 16 vCPUs (AMD EPYC, Intel Xeon).", "r²SCAN+rVV10 force constants in VASP, 4 runs (99 to 100 atoms): 932 to 1,377 s each on 16 vCPUs (AMD EPYC, Intel Xeon).", "r²SCAN+rVV10 elastic constants in VASP, with no result, 2 runs: 780 to 864 s each on 16 vCPUs (AMD EPYC).", "HSE06 levels in VASP, 4 runs (99 to 100 atoms): 191 to 237 s each on 16 vCPUs (AMD EPYC, Intel Xeon).", "r²SCAN optical spectrum in VASP, 4 runs (99 to 100 atoms): 736 to 1,064 s each on 16 vCPUs (AMD EPYC, Intel Xeon).", "r²SCAN+rVV10 elastic constants in VASP, 4 runs (100 atoms): 914 to 1,385 s each on 16 vCPUs (AMD EPYC)."]}